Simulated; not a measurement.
{"formula": "Ca5MnS6", "space_group": "C2/m", "property": "phonon spectrum", "method": {"name": "harmonic phonons by finite displacements in r²SCAN", "program": "The DFT code for the forces and phonopy 4.13 for the interpolation, with our own scripts for the force constants and sums", "known_error": "In our tests of r²SCAN on magnetic insulators, mostly with a U, the highest optical frequency at Γ, without any longitudinal shift, was typically 1% from the measured one and at worst 35% (17 crystals), and the entropy, which lacks the spins' part, up to 22% too low (4)."}, "notes": ["The force constants are from frozen waves at 6 distinct wavevectors, on a superlattice that is at least 13 Å across.", "The LO–TO splitting is from Born charges and ε∞ found by perturbation theory with PBEsol+U, on the crystal as relaxed in PBEsol+U, with a U of 3.9 eV on Mn, so the longitudinal modes and the highest frequency are less sure than the rest.", "The optical frequencies at Γ are without the shift of the longitudinal modes.", "The sums over the modes are given whether or not the crystal survives to each temperature, and leave out anharmonicity, thermal expansion and the spins' part.", "An instability between the calculated wavevectors could be missed, as could a weak one to a uniform strain.", "The Debye temperature is that of a Debye spectrum with the same mean frequency, and can lie far from the usual one, which rests on the sound waves.", "The dispersion's lines are in the reciprocal axes of the conventional cell, and run from Γ up to the wave that doubles the primitive cell. A point with * is interpolated, which is least sure for the lowest branches, and can make a real mode imaginary. At ζ = 0 the longitudinal modes have their shift for that direction.", "Wavevectors q are in the reciprocal axes of the conventional cell. After ≡ comes the shortest equivalent one.", "The remaining notes are on the crystal's structure and ground state.", "r²SCAN can choose the wrong magnetic order, or give one to a crystal that really has none."], "caution": "The crystal's structure or ground state is in some doubt; see the notes after the results.", "structure": {"cell": {"a": 6.878, "b": 11.918, "c": 6.876, "beta": 109.46}, "sites": [["Ca", "2a", 0, 0, 0], ["Ca", "4g", 0, 0.333, 0], ["Ca", "4h", 0, 0.1665, 0.5], ["Mn", "2d", 0, 0.5, 0.5], ["S", "4i", 0.2593, 0, 0.7417], ["S", "8j", 0.2425, 0.3387, 0.7438]], "relaxed_in": "r²SCAN", "starting_structure": "a calculated one from the Alexandria database"}, "values": {"has_imaginary_modes": false, "highest_frequency_cm-1": 344, "optical_frequencies_at_gamma_cm-1": [93, 99, 102, 143, 150, 154, 161, 161, 164, 167, 170, 172, 182, 189, 190, 205, 213, 218, 219, 224, 224, 239, 241, 242, 258, 261, 263, 266, 270, 272, 273, 276, 283], "highest_longitudinal_frequency_at_gamma_cm-1": 344, "frequencies_at_zone_boundary_cm-1": {"q = (1, 0, 0) ≡ (0, 1, 0)": [81, 87, 95, 97, 109, 115, 120, 128, 143, 146, 162, 164, 165, 169, 170, 171, 179, 183, 195, 204, 207, 220, 223, 224, 242, 245, 257, 257, 264, 264, 268, 273, 279, 282, 321, 322], "q = (0, 0, 1/2)": [81, 85, 94, 96, 102, 127, 128, 151, 156, 159, 160, 161, 162, 168, 170, 175, 176, 180, 200, 212, 218, 220, 220, 236, 238, 238, 246, 249, 258, 261, 262, 269, 271, 274, 329, 343], "q = (1/2, 1/2, 0)": [85, 86, 97, 98, 108, 117, 135, 139, 146, 149, 160, 165, 167, 168, 172, 182, 185, 194, 196, 200, 206, 206, 225, 241, 245, 249, 250, 254, 257, 258, 266, 266, 276, 280, 314, 320], "q = (1/2, 1/2, 1/2)": [85, 88, 95, 100, 116, 117, 122, 131, 132, 134, 147, 151, 166, 167, 172, 178, 186, 190, 193, 203, 213, 215, 228, 234, 247, 248, 254, 260, 264, 266, 268, 275, 279, 281, 302, 308], "q = (1, 0, 1/2) ≡ (0, 1, 1/2)": [87, 88, 93, 109, 117, 120, 126, 137, 137, 139, 144, 158, 164, 164, 176, 185, 186, 202, 203, 203, 212, 220, 221, 240, 243, 248, 249, 253, 253, 263, 270, 276, 282, 289, 292, 295]}, "dispersion_cm-1": {"(ζ, 0, 0)": {"ζ = 0": [0, 0, 0, 97, 99, 108, 143, 150, 154, 161, 161, 164, 167, 170, 172, 185, 190, 203, 212, 213, 218, 219, 224, 224, 241, 242, 244, 258, 263, 265, 270, 272, 273, 276, 283, 343], "ζ = 1/2*": [84, 86, 95, 105, 110, 117, 123, 140, 143, 152, 158, 162, 162, 171, 173, 174, 183, 194, 203, 205, 213, 221, 222, 237, 241, 242, 249, 250, 257, 260, 266, 271, 276, 285, 295, 334], "ζ = 1": [81, 87, 95, 97, 109, 115, 120, 128, 143, 146, 162, 164, 165, 169, 170, 171, 179, 183, 195, 204, 207, 220, 223, 224, 242, 245, 257, 257, 264, 264, 268, 273, 279, 282, 321, 322]}, "(0, ζ, 0)": {"ζ = 0": [0, 0, 0, 93, 102, 110, 143, 150, 154, 161, 161, 164, 167, 170, 172, 182, 189, 205, 205, 218, 219, 224, 224, 224, 239, 242, 248, 258, 261, 266, 268, 272, 273, 276, 283, 343], "ζ = 1/2*": [47, 53, 82, 94, 102, 110, 134, 138, 152, 156, 158, 160, 160, 170, 170, 174, 183, 192, 199, 205, 221, 224, 229, 232, 237, 246, 259, 262, 262, 264, 268, 269, 276, 282, 286, 339], "ζ = 1": [81, 87, 95, 97, 109, 115, 120, 128, 143, 146, 162, 164, 165, 169, 170, 171, 179, 183, 195, 204, 207, 220, 223, 224, 242, 245, 257, 257, 264, 264, 268, 273, 279, 282, 321, 322]}, "(0, 0, ζ)": {"ζ = 0": [0, 0, 0, 98, 99, 107, 143, 150, 154, 161, 161, 164, 167, 170, 172, 187, 190, 201, 212, 213, 218, 219, 224, 224, 241, 242, 246, 258, 263, 264, 270, 272, 273, 275, 283, 343], "ζ = 1/4*": [50, 50, 80, 98, 99, 108, 140, 141, 155, 156, 160, 162, 168, 168, 174, 180, 185, 205, 209, 211, 221, 222, 222, 232, 234, 238, 239, 252, 260, 263, 264, 266, 272, 275, 314, 344], "ζ = 1/2": [81, 85, 94, 96, 102, 127, 128, 151, 156, 159, 160, 161, 162, 168, 170, 175, 176, 180, 200, 212, 218, 220, 220, 236, 238, 238, 246, 249, 258, 261, 262, 269, 271, 274, 329, 343]}}, "density_of_states": {"bin_width_cm-1": 20, "percent_of_modes": [0, 0, 1, 2, 8, 5, 7, 9, 12, 8, 8, 8, 12, 12, 4, 2, 2, 0]}, "mean_frequency_cm-1": 195, "mean_frequency_by_element_cm-1": {"Ca": 191, "Mn": 101, "S": 215}, "debye_temperature_of_the_mean_frequency_K": 375, "widest_gap_cm-1": 0, "zero_point_energy_meV_per_atom": 36.3, "vibrational_free_energy_meV_per_atom": {"50 K": 36, "100 K": 34, "200 K": 19, "298 K": -7, "600 K": -127, "1000 K": -345}, "vibrational_entropy_J_per_K_mol_atoms": {"50 K": 1.8, "100 K": 8.0, "200 K": 20.3, "298 K": 29.1, "600 K": 45.8, "1000 K": 58.4}, "isochoric_heat_capacity_J_per_K_mol_atoms": {"50 K": 4.7, "100 K": 13.7, "200 K": 21.0, "298 K": 23.0, "600 K": 24.4, "1000 K": 24.8}, "isochoric_specific_heat_at_298_K_J_per_g_K": 0.617, "mean_on_site_force_constant_N_per_m": {"Ca": 94, "Mn": 38, "S": 94}, "rms_displacement_along_one_axis_at_298_K_Å": {"Ca": 0.089, "Mn": 0.126, "S": 0.089}, "rms_displacement_along_one_axis_at_0_K_Å": {"Ca": 0.05, "Mn": 0.057, "S": 0.052}, "rms_displacement_by_axis_at_298_K_Å": {"Ca": {"a": 0.09, "b": 0.089, "c": 0.09}, "Mn": {"a": 0.125, "b": 0.127, "c": 0.126}, "S": {"a": 0.089, "b": 0.089, "c": 0.089}}}, "ground_state": {"method": "r²SCAN", "program": "dft", "energy_above_hull_meV_per_atom": 38, "magnetic_order": "antiferromagnetic"}, "notes_on_the_results": {"notes": ["The zone's boundary is listed only where a wave doubles the cell. The softest mode there has 86% of its kinetic energy on Mn. Mn moves furthest.", "The spectrum has no gap wider than 6 cm⁻¹.", "The forces are those of its calculated antiferromagnetic order at 0 K.", "The remaining notes are on the crystal's structure and ground state.", "Without a U, the gap in r²SCAN of a compound with moments on an open d shell can be several times too narrow."]}, "run_times": {"this_property": ["r²SCAN single point, 100 runs (spin-polarised): from 29 s (24 atoms, 64 k-points) to 94 s (48 atoms, 32 k-points) on 16 vCPUs, summing to 97 min.", "PBEsol+U single point (24 atoms, 24 k-points, spin-polarised): 20 s on 4 vCPUs (AMD EPYC).", "PBEsol+U single point (24 atoms, 105 k-points, spin-polarised): 17 s on 16 vCPUs (AMD EPYC).", "PBEsol+U relaxation (24 atoms, 24 k-points, spin-polarised, 5 steps): 13 s on 16 vCPUs (AMD EPYC).", "PBEsol+U single point with band energies, 2 runs (24 atoms, 105 k-points, spin-polarised): 34 s (bands at 28 k-points) and 38 s (bands at 56 k-points) on 16 vCPUs (AMD EPYC).", "PBEsol+U DFPT permittivity and Born charges with their ground state (24 atoms, 30 k-points, further k-points of its own for the field's response, spin-polarised): 89 s on 16 vCPUs (AMD EPYC).", "phonopy, phonon spectrum and thermal properties from given force constants (12 atoms): 4 s on 4 vCPUs (AMD EPYC).", "phonopy, phonon density of states from given force constants (12 atoms): 3 s on 4 vCPUs (AMD EPYC).", "phonopy, phonon dispersion from given force constants (12 atoms): 2 s on 4 vCPUs (AMD EPYC).", "Together these used 27 vCPU-hours."]}}